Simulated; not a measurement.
{"reaction": "[W(NH2)5]2 → 2 W(NH2)5", "what": "Splitting the dimer of pentaamidotungsten, in the gas", "ligands": {"NH2": "amido"}, "about": "Each species is calculated as one uncharged molecule in vacuum, in its lowest form found, whatever its form in a real solid, liquid or vapour. Molecules are chosen to fill series, and some have never been made.", "series": ["Splitting the dimer of M(NH2)5, in the gas", "Splitting the dimer of WZ5, in the gas"], "method": {"program": "The DFT code, in Gaussian basis sets, with all electrons and scalar relativity (X2C).", "structures": "Shapes, conformers and spins were searched with the learned potential OrbMol-v2. The lowest few of each spin were then relaxed in PBE0-D3(BJ), which also gave the harmonic vibrations. That used x2c-TZVPPall on C and H, and the energies' basis on other atoms.", "energies": "Single points on those structures, each with a search for lower electronic states, in x2c-TZVPPall (quadruple zeta from K on) with added diffuse functions, and with no counterpoise correction. Open shells are unrestricted, and so is a singlet where that lowers it. Each species has the spin that is lowest in ωB97M-V, which is the main method. ωB97M(2) is a double hybrid. Its second-order term can fail badly for a partly filled d shell, above all in the first row.", "thermal_terms": "An ideal gas at 1 bar, of rigid rotors with PBE0-D3(BJ)'s unscaled harmonic vibrations. The entropy of modes under about 100 cm⁻¹ is damped by Grimme's formula. Only one conformer counts, so entropies and free energies of floppy molecules are rough. All the methods share these terms, and the spin–orbit shift.", "charges_and_bond_orders": "Intrinsic charges and spin populations come from the DFT code's own form of intrinsic atomic orbitals, and bond orders are Wiberg–Mayer indices in similar orbitals.", "spin_orbit_coupling": "Its shift is that of self-consistent two-component PBE0, in a triple-zeta basis with spin–orbit core potentials on heavy atoms. A light degenerate radical has its first-order lowering instead, and a free F, Cl or Br atom has its hydride's shift plus that lowering (an atom's from the DFT code's built-in PBE atom)."}, "check_against_measurements": "This reaction counts as unchecked, as the check had too few cases like it. On 20 measured enthalpies of splitting dimers (halides of Li, Na, K, Al, Ga, In, Sn and Fe, and Al2Me6), ωB97M-V is off by a mean of 5 kJ/mol (3.1%), and passes the marks that were set beforehand.", "check_of_the_search": "Of 139 random reactions that were searched again, with 2.5 times the effort and other random starts, 0 of 263 species and 2 of 32 saddles came out over 4 kJ/mol lower. The largest fall in a barrier was 41 kJ/mol (13%). The reaction enthalpies moved by a mean of 0.1 kJ/mol (0.04%). That leaves out 1 whose repeat hadn't ended.", "doubts": ["Some of these results are doubtful; see the notes after them."], "products_less_reactants": {"enthalpy_at_298_K_kJ_per_mol": {"ωB97M-V": 63.2, "PBE0-D3(BJ)": 64.6, "r²SCAN-D4": 59.7, "ωB97M(2)": 75.8}, "agreement": "The 4 values agree on its sign. They span 16 kJ/mol, or 25% of ωB97M-V's.", "no_value": {"CCSD(T)": "A species has opposed spins, which this run wasn't set up to hold."}, "its_parts_kJ_per_mol": {"ωB97M-V electronic energy": 73.1, "spin–orbit shift": -0.5, "PBE0-D3(BJ) zero-point energy": -11.2, "heating to 298 K": 1.8}, "PBE0-D3(BJ)_entropy_at_298_K_J_per_mol_K": 211, "ωB97M-V_Gibbs_energy_at_1_bar_kJ_per_mol": {"298 K": 0, "500 K": -45, "700 K": -91}, "D3(BJ)_dispersion's_part_of_PBE0's_value_kJ_per_mol": 36.9}, "repeat_with_ωB97M-V's_structures": {"reaction": {"enthalpy_at_298_K_kJ_per_mol": {"ωB97M-V": 64.7, "PBE0-D3(BJ)": 66.0, "r²SCAN-D4": 61.1, "ωB97M(2)": 77.2}, "change_from_the_first_kJ_per_mol": {"ωB97M-V electronic energy": 0.0, "zero-point energy": 1.9}}}, "ceilings_on_the_rate": {"method": "A rough ceiling, as no path was searched: the equilibrium constant, times the rate at which the two products would rejoin if every collision of hard spheres 5 Å across did so, and at most kT/h. A barrier to rejoining, a change of spin or the need to line up makes the real rate lower, perhaps by powers of ten. It's the forward rate alone, in the high-pressure limit, so a small molecule at a reactor's pressure can be far slower, and a surface far faster. The rates aren't checked against measurements, and an error of 10 kJ/mol changes one 8-fold at 300 °C. The methods share their entropies, whose error can be tenfold too, and isn't in the spread.", "200 °C": {"log10_of_the_rate_per_s": {"ωB97M-V": 13.0, "PBE0-D3(BJ)": 13.0, "r²SCAN-D4": 13.0, "ωB97M(2)": 12.2}, "spread_across_methods_in_powers_of_ten": 0.8, "at the cap that kT/h sets": ["ωB97M-V", "PBE0-D3(BJ)", "r²SCAN-D4"]}, "300 °C": "In every method it's at the cap that kT/h sets, 10^13.1 per s, so the energies don't limit it.", "400 °C": "In every method it's at the cap that kT/h sets, 10^13.1 per s, so the energies don't limit it."}, "species": [{"species": "[W(NH2)5]2", "name": "pentaamidotungsten dimer", "formula": "H20N10W2", "spin": "singlet", "⟨S²⟩_in_ωB97M-V": 1.009, "spins_tried": ["singlet", "triplet"], "electronic_energies_of_other_low_spins_over_this_one_kJ_per_mol": {"triplet": {"ωB97M-V": 0.9, "PBE0-D3(BJ)": -0.2, "r²SCAN-D4": -0.9, "ωB97M(2)": 0.6}}, "starts_relaxed": {"by the learned potential": 94, "by DFT, until clearly higher": 4}, "in_PBE0-D3(BJ)": {"bonds_to_the_centre": [{"ligand": "NH2", "count": 4, "distances_Å": {"W–N": 1.991}, "bond_order": 0.91, "relaxed_force_constant_N_per_m": 301, "ligand's_intrinsic_charge_e": -0.35}, {"ligand": "NH2", "count": 2, "binds": "bridging", "distances_Å": {"W–N": [2.179, 2.216]}, "sum_of_those_bonds'_orders": 0.92, "ligand's_intrinsic_charge_e": -0.33}, {"ligand": "NH2", "count": 4, "distances_Å": {"W–N": 1.97}, "bond_order": 0.97, "relaxed_force_constant_N_per_m": 345, "ligand's_intrinsic_charge_e": -0.3}], "angles_degrees": {"N–W–N": [72, 89, 90, 91, 107, 161, 163, 178]}, "distance_between_the_centres_Å": 3.561, "bond_order_between_the_centres": 0.0, "centre's_charge_e": {"intrinsic": 1.65, "Bader": 2.66}, "centre's_intrinsic_spin_population": 1.03, "dipole_moment_D": 0.04, "highest_filled_level_eV": -5.15, "orbital_gap_eV": 4.01, "zero_point_energy_kJ_per_mol": 684.1, "entropy_at_298_K_J_per_mol_K": 619, "strongest_harmonic_infrared_bands_[cm⁻¹,km/mol]": [[469, 523], [552, 451], [635, 464], [676, 248], [1567, 301]], "atoms_Å": "W 0.000 0.000 0.000; N 1.765 0.715 0.581; H 2.390 0.268 1.238; H 2.159 1.609 0.315; N -1.731 -0.774 -0.606; H -2.393 -0.331 -1.230; H -2.120 -1.654 -0.292; N 0.290 -1.720 1.305; H 0.825 -1.482 2.132; H -0.590 -2.084 1.652; N -0.911 0.996 1.434; H -1.896 0.923 1.631; H -0.431 1.547 2.128; N 0.045 1.161 -1.591; H -0.614 1.114 -2.355; H 0.834 1.731 -1.864; W 1.350 -3.291 0.155; N -0.417 -4.003 -0.426; H -1.059 -3.531 -1.049; H -0.798 -4.910 -0.190; N 3.079 -2.513 0.761; H 3.443 -1.612 0.479; H 3.759 -2.968 1.356; N 1.059 -1.571 -1.149; H 0.524 -1.811 -1.976; H 1.940 -1.208 -1.496; N 2.261 -4.288 -1.278; H 3.245 -4.211 -1.477; H 1.780 -4.835 -1.974; N 1.305 -4.454 1.746; H 0.515 -5.020 2.019; H 1.964 -4.403 2.510"}}, {"species": "W(NH2)5", "name": "pentaamidotungsten", "formula": "H10N5W", "spin": "doublet", "⟨S²⟩_in_ωB97M-V": 0.755, "starts_relaxed": {"by the learned potential": 40, "by DFT, until clearly higher": 1}, "in_PBE0-D3(BJ)": {"bonds_to_the_centre": [{"ligand": "NH2", "count": 2, "distances_Å": {"W–N": 1.959}, "bond_order": 0.93, "relaxed_force_constant_N_per_m": 352, "ligand's_intrinsic_charge_e": -0.34}, {"ligand": "NH2", "count": 2, "distances_Å": {"W–N": 1.983}, "bond_order": 0.93, "relaxed_force_constant_N_per_m": 326, "ligand's_intrinsic_charge_e": -0.33}, {"ligand": "NH2", "count": 1, "distances_Å": {"W–N": 1.945}, "bond_order": 0.98, "relaxed_force_constant_N_per_m": 383, "ligand's_intrinsic_charge_e": -0.3}], "angles_degrees": {"N–W–N": [88, 95, 117, 126, 170]}, "centre's_charge_e": {"intrinsic": 1.64, "Bader": 2.61}, "centre's_intrinsic_spin_population": 1.01, "dipole_moment_D": 0.22, "highest_filled_level_eV": -5.32, "orbital_gap_eV": 3.99, "zero_point_energy_kJ_per_mol": 336.5, "entropy_at_298_K_J_per_mol_K": 415, "strongest_harmonic_infrared_bands_[cm⁻¹,km/mol]": [[399, 280], [429, 130], [578, 370], [678, 216], [1573, 139]], "atoms_Å": "W 0.000 0.000 0.000; N 1.748 0.540 0.698; H 2.594 0.001 0.595; H 1.956 1.457 1.064; N 0.866 -1.653 -0.669; H 1.729 -2.049 -0.319; H 0.600 -2.162 -1.502; N -1.195 -0.920 1.228; H -1.213 -1.919 1.341; H -1.859 -0.445 1.816; N -0.653 1.817 0.449; H -1.367 2.328 -0.054; H -0.238 2.441 1.129; N -0.656 0.300 -1.821; H -0.459 -0.305 -2.604; H -1.096 1.151 -2.134"}}], "notes_on_the_results": {"doubts": ["In ωB97M-V, [W(NH2)5]2 is a mixture of spins (⟨S²⟩ is 1.01, against 0.00 for a pure singlet), and its energy isn't corrected for that.", "In ωB97M-V the triplet of [W(NH2)5]2 is only 1 kJ/mol higher, which is too little to be sure of its spin."], "remarks": ["The dimer is bridged by 2 NH2."]}, "run_times": ["search over shapes, conformers and spins, with the learned potential OrbMol-v2, 2 runs (16 to 32 atoms): 182 to 1,357 s each on 4 vCPUs (AMD EPYC).", "PBE0-D3(BJ) relaxations and vibrations, in the DFT code (32 atoms): 360 s on one H200.", "single points in four functionals, with PBE0's charges and bond orders, in the DFT code, 3 runs (32 atoms): 533 to 1,129 s each on 16 vCPUs (AMD EPYC, Intel Xeon).", "PBE0-D3(BJ) relaxations and vibrations, in the DFT code (16 atoms): 451 s on 8 vCPUs (AMD EPYC).", "single points in four functionals, with PBE0's charges and bond orders, in the DFT code, 2 runs (16 atoms): 217 to 315 s each on 8 vCPUs (AMD EPYC, Intel Xeon).", "PBE0 single points without and with spin–orbit coupling, in the DFT code (32 atoms): 392 s on 16 vCPUs (AMD EPYC).", "CCSD(T) in a triple-zeta basis, and MP2 in a quadruple-zeta one, in the DFT code (32 atoms): 1,196 s on one H200.", "CCSD(T) in a triple-zeta basis, and MP2 in a quadruple-zeta one, in the DFT code (32 atoms): 1,574 s on one H100.", "PBE0 single points without and with spin–orbit coupling, in the DFT code (16 atoms): 101 s on 4 vCPUs (AMD EPYC).", "CCSD(T) in a triple-zeta basis, and MP2 in a quadruple-zeta one, in the DFT code, in which at least one calculation stopped for want of memory (16 atoms): 83 s on 16 vCPUs (AMD EPYC).", "CCSD(T) in a triple-zeta basis, and MP2 in a quadruple-zeta one, in the DFT code (16 atoms): 743 s on 32 vCPUs (AMD EPYC).", "ωB97M-V relaxation and vibrations, in the DFT code (32 atoms): 3,487 s on 32 vCPUs (Intel Xeon).", "ωB97M-V relaxation and vibrations, in the DFT code (16 atoms): 465 s on 16 vCPUs (AMD EPYC)."]}